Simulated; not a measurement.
{"formula": "YPdCuZn", "space_group": "R3m", "property": "optical response and colour of a metal", "method": {"name": "r²SCAN", "program": "dft", "known_error": "In our tests on 21 metals, its reflectance near 633 nm missed the measured one by 4 percentage points in the median, but by 19 to 28 in copper, TiN and AuAl₂, and in an earlier test by 38 in VN."}, "notes": ["The spectrum is that of independent particles, without local fields or spin–orbit coupling. The free electrons' damping isn't calculated, but taken as 0.1 eV. The transitions between bands are smeared by 0.1 eV, and their lifetimes, which would smooth peaks and dips, are left out.", "A reflectance is a flat surface's at normal incidence, and the colour is that of its mirror reflection in daylight. They and ε are means over polarisations. The film is free-standing and has that mean ε, and the sunlight is AM1.5G. The sphere is far smaller than the wavelength, and a value for a range is a mean over photon energy.", "r²SCAN puts the filled d bands of Cu too high, so any transitions from them begin too low, in a true metal by some tenths of an eV.", "The lowest plasmon is taken as the first energy at which ε₁ rises through zero with an ε₂ under 2, or under 5 if that zero is sharp. The strongest peak of energy loss can lie far higher. Over 8 eV ε₁ often grazes zero, so the plasmon can be many eV wide, and another zero could have counted. Its energy hasn't been tested against measurement."], "values": {"unscreened_plasma_energy_of_free_electrons_eV": 5.93, "least_unscreened_plasma_energy_over_polarisations_eV": 4.1, "polarisation_of_plasmon_and_onset": "across c", "lowest_plasmon_eV": 12.63, "interband_onset_eV": null, "reflectance_percent": {"450 nm": 44, "550 nm": 57, "633 nm": 68, "650 nm": 70}, "permittivity_at_633_nm": {"ε1": -6.2, "ε2": 9.3}, "interband_ε2": {"0.5 eV": 65, "0.75 eV": 35, "1 eV": 22, "1.25 eV": 15, "1.5 eV": 12, "2 eV": 9.2, "3 eV": 8.6, "5 eV": 5.8}, "plasmonic_quality_−ε1/ε2_at_633_nm": 0.66, "colour_CIELAB": {"L*": 80, "a*": 6, "b*": 13, "C*": 14}, "sunlight_absorbed_by_an_opaque_piece_percent": 32, "daylight_through_a_10_nm_film_percent": 40, "width_of_hyperbolic_range_eV": 0.0, "absorption_of_a_small_sphere_in_water_um2_per_um3": {"400 to 700 nm": 28, "700 to 1350 nm": 3.8}, "mean_interband_ε2_from_800_to_2500_nm": 26}, "structure": {"cell": {"a": 4.296, "c": 13.568}, "sites": [["Y", "3a", 0, 0, 0], ["Pd", "3a", 0, 0, 0.2119], ["Cu", "3a", 0, 0, 0.7924], ["Zn", "3a", 0, 0, 0.4932]], "relaxed_in": "r²SCAN", "starting_structure": "a calculated one from the Alexandria database"}, "ground_state": {"method": "r²SCAN", "program": "dft", "energy_above_hull_meV_per_atom": 78, "magnetic_order": "none"}, "notes_on_the_results": {"notes": ["The free electrons' plasma energy is 5.93 eV (6.7 across c and 4.1 along c). The plasmon is given for light polarised across c, where the crystal conducts best. That polarisation's ε₁ first rises through zero at 8.48 eV, but with an ε₂ of 2.2 that is too damped to count as a plasmon. With such a loss a zero counts only if its width is under a fifth of its energy, and this one's width is 4.00 eV. The lowest zero that is sharp, or has little loss, is the plasmon at 12.63 eV.", "Up to 8 eV, the mean ε₂ of the transitions between bands has a local peak of 6.3 at 5.8 eV. For light polarised across c, the ε₂ of the transitions between bands is already over 1 at 0.3 eV, the lowest energy that is looked at, so no onset is given. A clear window, in which it stays under 1 just above the plasmon, is looked for only where the plasmon lies under 5 eV.", "At 633 nm, by axis, ε is −9.6 + 5.0i across c and 0.68 + 18i along c. Depending on the polarisation, it reflects 77% across c and 51% along c, a contrast of 25 points by the unrounded values.", "Between 0.5 and 5 eV, a small sphere of it in water absorbs with its most prominent peak at 2.31 eV, where its cross-section for each volume is 36 μm² per μm³ and ε is −3.4 + 5.4i for the polarisation that absorbs most. By 5 eV that cross-section has risen further, to 79. The sphere's plasmon needs ε₁ near −3.5 and a small ε₂.", "From 2.89 eV to 3.65 eV, ε₁ is negative for one polarisation and positive for another, and that is the widest of several such stretches. But to count as hyperbolic it has to be larger in size than ε₂ in both, and no such range is 0.05 eV wide. Within that stretch it comes nearest at 3.08 eV, where ε is −1.7 + 8.3i across c and 0.95 + 9.8i along c."]}, "run_times": {"this_property": ["r²SCAN single point with independent-particle optics (4 atoms, 800 k-points, 63 bands, k·p interpolation between the k-points): 74 s on 4 vCPUs (Intel Xeon)."]}}